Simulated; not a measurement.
{"property": "hyperfine couplings of a paramagnetic defect, as ESR and ENDOR would see them", "host": "hexagonal La₂O₃", "formula": "La2O3", "defect": "Ge on a site of La next to N on a site of O", "symbol": "Ge_La–N_O", "charge": 3, "spin_S": "1/2", "lies_on": "site 2 of O's 2 kinds (4 La at a mean 2.39 Å in the crystal)", "method": "Every coupling is calculated by DFT, and not measured, in the plane-wave PAW program VASP 6.6.1 (a patched build), with the tensors as in Szász, Hornos, Marsman and Gali (Phys. Rev. B 88, 075202). Each is under its method's name: the screened hybrid HSE06; DD-PBE0, an unscreened hybrid with a share of 1/ε∞ = 0.225 of exact exchange (with ε∞ from r²SCAN in our DFT code); the meta-GGA r²SCAN; or the GGA PBEsol. With less exact exchange a trapped carrier tends to spread further. The cell has 120 sites, on r²SCAN's lattice from our DFT code, with the Γ point alone, a cutoff of 400 eV and the PAW files Ge_d_GW, La_GW, N and O. The starting structure and the spin came from an earlier search over sites, shapes and spins, in r²SCAN and HSE06 in our DFT code. HSE06 relaxed it at that spin, aiming at forces under 0.05 eV/Å. Each method was then made self-consistent at that one structure and spin, from HSE06's orbitals. The contact term includes VASP's perturbative term for the core's polarisation at N and O, which VASP finds with a GGA's potential in every method. It leaves out the frozen core's polarisation at Ge and La. No quadrupole coupling is given for La, as the field gradient there depends too much on the PAW file or on spin–orbit coupling. The calculation is scalar-relativistic, with no spin–orbit coupling, and so has no g shift and no orbital term. It has no vibrations either. Nuclear spins, moments and abundances are from EasySpin's table, after Stone (IAEA INDC(NDS)-0658 and 0650).", "lab_check": "For nuclei other than transition-metal guests' own, the method passed its check against 73 measured couplings of 45 centres: HSE06's median error in a coupling's size was 7%, with 65 within 30%. DD-PBE0's was 7%, r²SCAN's 10% and PBEsol's 19%. HSE06's median error in 16 measured quadrupole couplings' sizes was 8%, and 58 of 71 centres had the point group of their source's model. Signs weren't checked, and many of the measured values were read from abstracts or from others' tables. Another 8 measured centres have no finished calculation.", "known_error": "In tests in HSE06 on a few centres, the largest coupling of the atom with the most spin changed by up to 7% in a cell twice as large (5 centres, in SiC, AlN, Si₃N₄ and HfO₂), by up to 3% with a higher cutoff and finer grids (9 centres), and by under 1% when relaxed further (10). In the first two of those tests, weaker couplings changed by up to 11% and 6%. All of those were at the Γ point. For five more centres in smaller cells of InGaZnO₄, In₂O₃ and ZnO, three of them at a mean-value point, the higher cutoff and finer grids changed none by over 4%. In narrower gaps the spin reaches further, and the errors are larger: for Se⁺ in Si, in PBEsol, 512 sites on a mesh changed the nearest Si's coupling by about 20%, and a weaker one by over a factor of two. Each PAW file was tested on a few small radicals or free ions, against all-electron X2C in PySCF in the same functional, with the coupling's operator by our own code. Each isotope below has VASP's error in a for the worst test with s-like spin, and for the worst with pure p or d spin, whose a comes from polarisation alone, where there was such a test. Those errors are percentages of the all-electron HSE06 value, and a positive one lies on the side away from zero. With p or d spin, much of r²SCAN's and PBEsol's difference from HSE06 in a is this error in the core's treatment, so b and the atoms' spins compare the functionals more fairly. The field gradients weren't tested in that way. Quadrupole couplings of B, Zn, Ga, Ge and In may be somewhat off. Searching 61 defects again, with three times the random moves, found a lower state at 7 of their 183 stable charges (4%).", "definitions": "Couplings are for H = S·A·I, with the state's whole spin S, and include the sign of the isotope's magnetic moment. The isotropic part a is the contact term. The axial part b is half of the dipolar principal value of largest size, so an axial tensor has a + 2b along its axis and a − b across it. At g = 2, 28.0 MHz splits a line by 1 mT. Vzz is the electric field gradient's principal value of largest size, and η is |Vxx − Vyy|/|Vzz|. In the methods other than HSE06, b and Vzz are from the principal values whose axes lie nearest to HSE06's. An atom's spin is the net spin, in electrons, of all the space that is nearer to it than to any other atom, so a vacancy's is shared among its neighbours. The parts by angular momentum are those within its PAW sphere, which misses much of a diffuse orbital and can take in some of a neighbour's. Places are in Å from the defect's middle. They and the axes are in the Cartesian frame of the primitive cell below. A small v is a vacancy.", "structure_in_HSE06": {"in_words": "One Ge lies 0.61 Å from a 7-fold site of La, with 3 O at 1.75 to 1.77 Å and 1 N at 1.91 Å. One N lies between the sites, with 1 O at 1.35 Å, 1 Ge at 1.91 Å and 2 La at 2.71 to 2.86 Å. A 4-fold site of O is empty, 2.54 Å from the Ge and 1.60 Å from the N. Those two atoms are 1.91 Å apart.", "atoms_as_element_x_y_z_spin": ["Ge -1.12 0.79 0.29 0.00", "N -0.02 -0.42 -0.70 0.64", "O -0.74 -1.25 -1.47 0.30", "O -0.95 2.53 0.07 0.00", "O -2.64 -0.09 0.31 0.00", "O -0.66 0.65 2.00 0.01", "La 3.19 0.84 -0.35 0.00", "La 1.23 -2.78 -0.29 0.00", "O 2.93 0.66 2.05 0.00", "O 1.16 -2.51 2.06 0.00", "La 1.18 -0.43 3.16 0.00", "La 1.22 -0.25 -3.27 0.00", "O 3.04 -1.45 -1.61 0.00", "O 1.55 1.98 -1.83 0.03", "O -3.15 1.97 -1.94 0.00", "La -2.84 -0.38 2.95 0.00", "O -0.82 0.77 -3.86 0.00", "La -0.83 3.00 2.98 0.00", "O -0.84 -3.77 0.33 0.00", "La -2.85 -2.65 -0.24 0.00", "La -4.83 0.84 -0.28 0.00", "La -2.85 4.14 -0.30 0.00"]}, "spin_on_all_atoms_by_element": {"HSE06": {"Ge": 0.0, "La": 0.01, "N": 0.64, "O": 0.35}, "DD-PBE0": {"Ge": 0.0, "La": 0.01, "N": 0.63, "O": 0.35}, "r²SCAN": {"Ge": 0.0, "La": 0.01, "N": 0.62, "O": 0.36}, "PBEsol": {"Ge": 0.0, "La": 0.02, "N": 0.57, "O": 0.4}}, "isotopes": {"¹⁴N": {"I": "1", "γ/2π_MHz/T": 3.078, "Q_barn": 0.02044, "natural_abundance_percent": 99.632, "tests_on_radicals": {"with s-like spin": {"all_electron_a_in_HSE06_MHz": 127, "VASP's_error_percent": {"HSE06": 2, "r²SCAN": 13, "PBEsol": 5}}, "with pure p spin": {"all_electron_a_in_HSE06_MHz": 26.2, "VASP's_error_percent": {"HSE06": 6, "r²SCAN": 67, "PBEsol": 22}}, "VASP's_error_in_b_in_HSE06_percent": 3}}, "⁷³Ge": {"I": "9/2", "γ/2π_MHz/T": -1.49, "Q_barn": -0.19, "natural_abundance_percent": 7.73, "tests_on_radicals": {"with s-like spin": {"all_electron_a_in_HSE06_MHz": -209, "VASP's_error_percent": {"HSE06": -3, "r²SCAN": -4, "PBEsol": 0}}, "with pure p spin": {"all_electron_a_in_HSE06_MHz": -60.2, "VASP's_error_percent": {"HSE06": -12, "r²SCAN": -18, "PBEsol": 1}}, "VASP's_error_in_b_in_HSE06_percent": -1}}, "¹⁷O": {"I": "5/2", "γ/2π_MHz/T": -5.774, "Q_barn": -0.0256, "natural_abundance_percent": 0.038, "tests_on_radicals": {"with s-like spin": {"all_electron_a_in_HSE06_MHz": -275, "VASP's_error_percent": {"HSE06": 3, "r²SCAN": 15, "PBEsol": 6}}, "with pure p spin": {"all_electron_a_in_HSE06_MHz": -58.8, "VASP's_error_percent": {"HSE06": 5, "r²SCAN": 69, "PBEsol": 19}}, "VASP's_error_in_b_in_HSE06_percent": 2}}, "¹³⁹La": {"I": "7/2", "γ/2π_MHz/T": 6.061, "Q_barn": 0.2, "natural_abundance_percent": 99.91, "tests_on_radicals": {"with pure d spin": "none", "with s-like spin": {"all_electron_a_in_HSE06_MHz": 2920, "VASP's_error_percent": {"HSE06": -8, "r²SCAN": -11, "PBEsol": -17}}, "VASP's_error_in_b_in_HSE06_percent": -2}}}, "about_the_shells": "No symmetry was imposed on the runs. The approximate point group has those of the crystal's operations that keep the nearby atoms within 0.07 Å (0.2 Å in a flexible network, if its bonds match), and the main spins and their couplings within 15%, in HSE06 or on a mesh if one was run. Spins and tensors are averaged over it, since the supercell and its k-point often have less symmetry than the defect. Where they split like nuclei by more than that, the group found is too low. A shell is the nuclei of one element that lie about as far from the defect's middle and whose principal values match within about 5% of the largest, by symmetry or by chance. Its values are their mean, and its place, neighbours and axis are those of one of them. Only the defect's own atoms, those with the most spin and the most strongly coupled are given, and none that lies nearly as close to the defect's image in the next cell. The values are for one frozen structure, whose spin can be gathered on fewer atoms than ESR finds. A real centre that hops or tunnels between like distortions shows their average, and one on another of the host's sites may differ.", "approximate_point_group": "C1", "shells": [{"nucleus": "¹⁴N", "count": 1, "role": "the defect's own and the one with the most spin in HSE06", "place_Å": "-0.02 -0.42 -0.70", "neighbours": "1 O at 1.35 Å, 1 Ge at 1.91 Å and 2 La at 2.71 to 2.86 Å", "spin_on_each_atom": {"HSE06": 0.637, "DD-PBE0": 0.633, "r²SCAN": 0.624, "PBEsol": 0.573}, "spin_in_its_sphere_in_HSE06": {"s": 0.018, "p": 0.418}, "isotropic_a_MHz": {"HSE06": 28.0, "DD-PBE0": 26.6, "r²SCAN": 45.4, "PBEsol": 17.4}, "core's_part_of_a_in_HSE06_MHz": -33.1, "axial_b_MHz": {"HSE06": 33.0, "DD-PBE0": 32.8, "r²SCAN": 33.0, "PBEsol": 28.9}, "principal_values_in_HSE06_MHz": [94.0, -6.51, -3.59], "axis_of_b_in_HSE06": "-0.18 -0.60 0.78", "quadrupole_coupling_eQVzz/h_MHz": {"HSE06": 4.01, "DD-PBE0": 4.01, "r²SCAN": 4.08, "PBEsol": 3.92}, "η_in_HSE06": 0.98}, {"nucleus": "⁷³Ge", "count": 1, "role": "the defect's own", "place_Å": "-1.12 0.79 0.29", "from_the_nearest_atom_with_the_most_spin_Å": 1.91, "neighbours": "3 O at 1.75 to 1.77 Å and 1 N at 1.91 Å", "spin_on_each_atom": {"HSE06": 0.001, "DD-PBE0": 0.001, "r²SCAN": -0.002, "PBEsol": 0.003}, "spin_in_its_sphere_in_HSE06": {"s": -0.005, "p": -0.007, "d": 0.005}, "isotropic_a_MHz": {"HSE06": 17.3, "DD-PBE0": 16.8, "r²SCAN": 18.6, "PBEsol": 16.0}, "axial_b_MHz": {"HSE06": 0.61, "DD-PBE0": 0.6, "r²SCAN": 0.67, "PBEsol": 0.5}, "principal_values_in_HSE06_MHz": [18.5, 17.2, 16.1], "quadrupole_coupling_eQVzz/h_MHz": {"HSE06": 31.5, "DD-PBE0": 31.2, "r²SCAN": 28.9, "PBEsol": 28.2}, "η_in_HSE06": 0.78}, {"nucleus": "¹⁷O", "count": 1, "place_Å": "-0.74 -1.25 -1.47", "from_the_nearest_atom_with_the_most_spin_Å": 1.35, "neighbours": "1 N at 1.35 Å and 5 La at 2.76 to 3.17 Å", "spin_on_each_atom": {"HSE06": 0.298, "DD-PBE0": 0.298, "r²SCAN": 0.291, "PBEsol": 0.299}, "spin_in_its_sphere_in_HSE06": {"s": 0.005, "p": 0.239}, "isotropic_a_MHz": {"HSE06": -29.8, "DD-PBE0": -27.9, "r²SCAN": -44.5, "PBEsol": -12.9}, "core's_part_of_a_in_HSE06_MHz": 42.7, "axial_b_MHz": {"HSE06": -52.0, "DD-PBE0": -51.9, "r²SCAN": -50.1, "PBEsol": -49.0}, "principal_values_in_HSE06_MHz": [-134, 24.0, 20.4], "axis_of_b_in_HSE06": "-0.19 -0.59 0.78", "quadrupole_coupling_eQVzz/h_MHz": {"HSE06": -11.2, "DD-PBE0": -11.1, "r²SCAN": -11.2, "PBEsol": -10.4}, "η_in_HSE06": 0.8}, {"nucleus": "¹³⁹La", "count": 1, "place_Å": "1.22 -0.25 -3.27", "from_the_nearest_atom_with_the_most_spin_Å": 2.86, "neighbours": "7 O at 2.32 to 2.85 Å and 1 N at 2.86 Å", "spin_on_each_atom": {"HSE06": 0.004, "DD-PBE0": 0.004, "r²SCAN": 0.004, "PBEsol": 0.007}, "spin_in_its_sphere_in_HSE06": {"f": 0.001}, "isotropic_a_MHz": {"HSE06": -15.7, "DD-PBE0": -15.3, "r²SCAN": -13.8, "PBEsol": -11.4}, "axial_b_MHz": {"HSE06": 3.28, "DD-PBE0": 3.27, "r²SCAN": 3.17, "PBEsol": 2.9}, "principal_values_in_HSE06_MHz": [-21.2, -16.7, -9.11], "axis_of_b_in_HSE06": "0.24 0.52 0.82"}, {"nucleus": "¹⁷O", "count": 1, "place_Å": "1.55 1.98 -1.83", "from_the_nearest_atom_with_the_most_spin_Å": 3.08, "neighbours": "5 La at 2.42 to 2.99 Å", "spin_on_each_atom": {"HSE06": 0.026, "DD-PBE0": 0.027, "r²SCAN": 0.036, "PBEsol": 0.049}, "spin_in_its_sphere_in_HSE06": {"s": 0.001, "p": 0.023}, "isotropic_a_MHz": {"HSE06": -6.43, "DD-PBE0": -6.29, "r²SCAN": -8.89, "PBEsol": -5.88}, "core's_part_of_a_in_HSE06_MHz": 3.77, "axial_b_MHz": {"HSE06": -4.47, "DD-PBE0": -4.6, "r²SCAN": -6.07, "PBEsol": -7.39}, "principal_values_in_HSE06_MHz": [-15.4, -1.99, -1.95], "axis_of_b_in_HSE06": "0.63 0.66 -0.41", "quadrupole_coupling_eQVzz/h_MHz": {"HSE06": 0.98, "DD-PBE0": 0.96, "r²SCAN": 0.75, "PBEsol": 0.71}, "η_in_HSE06": 0.3}, {"nucleus": "¹³⁹La", "count": 1, "place_Å": "-2.85 -2.65 -0.24", "from_the_nearest_atom_with_the_most_spin_Å": 3.64, "neighbours": "7 O at 2.30 to 2.82 Å", "spin_on_each_atom": {"HSE06": 0.003, "DD-PBE0": 0.004, "r²SCAN": 0.004, "PBEsol": 0.006}, "spin_in_its_sphere_in_HSE06": {"p": 0.001, "f": 0.001}, "isotropic_a_MHz": {"HSE06": 7.22, "DD-PBE0": 7.24, "r²SCAN": 10.3, "PBEsol": 7.56}, "axial_b_MHz": {"HSE06": 3.74, "DD-PBE0": 3.83, "r²SCAN": 4.12, "PBEsol": 4.77}, "principal_values_in_HSE06_MHz": [14.7, 3.54, 3.43], "axis_of_b_in_HSE06": "0.77 0.41 -0.49"}, {"nucleus": "¹³⁹La", "count": 1, "place_Å": "1.23 -2.78 -0.29", "from_the_nearest_atom_with_the_most_spin_Å": 2.71, "neighbours": "6 O at 2.29 to 2.76 Å and 1 N at 2.71 Å", "spin_on_each_atom": {"HSE06": 0.003, "DD-PBE0": 0.004, "r²SCAN": 0.003, "PBEsol": 0.006}, "spin_in_its_sphere_in_HSE06": {"p": 0.001, "f": 0.001}, "isotropic_a_MHz": {"HSE06": -5.56, "DD-PBE0": -5.22, "r²SCAN": -3.88, "PBEsol": -3.4}, "axial_b_MHz": {"HSE06": 4.02, "DD-PBE0": 4.06, "r²SCAN": 4.35, "PBEsol": 4.48}, "principal_values_in_HSE06_MHz": [-10.6, -8.54, 2.49], "axis_of_b_in_HSE06": "-0.06 0.78 0.62"}, {"nucleus": "¹³⁹La", "count": 1, "place_Å": "3.15 3.04 -3.30", "from_the_nearest_atom_with_the_most_spin_Å": 5.37, "neighbours": "7 O at 2.39 to 2.75 Å", "spin_on_each_atom": {"HSE06": 0.001, "DD-PBE0": 0.001, "r²SCAN": 0.002, "PBEsol": 0.003}, "spin_in_its_sphere_in_HSE06": {"p": 0.001}, "isotropic_a_MHz": {"HSE06": 5.78, "DD-PBE0": 6.09, "r²SCAN": 10.3, "PBEsol": 11.2}, "axial_b_MHz": {"HSE06": 1.57, "DD-PBE0": 1.64, "r²SCAN": 2.45, "PBEsol": 3.69}, "principal_values_in_HSE06_MHz": [8.92, 4.25, 4.18], "axis_of_b_in_HSE06": "-0.65 -0.38 0.66"}], "agreement_between_methods": {"about": "Each is against HSE06. The overlap is 1 − Σ|s − s′|/Σ(|s| + |s′|) over all atoms, and is 1 where their spins are the same. The counts and the mean are over the shells above that have a principal value of 5 MHz or more in HSE06, and the mean is of the changes' sizes, in the principal value whose axis lies nearest to that of HSE06's largest. DD-PBE0 has nearly HSE06's share of exact exchange in this host, so their agreement is little test.", "DD-PBE0": {"overlap_of_the_atoms'_spins": 1.0, "shells_with_the_same_sign_of_a": "8 of 8", "same_strongest_shell": true, "mean_change_in_the_largest_principal_value_percent": 2}, "r²SCAN": {"overlap_of_the_atoms'_spins": 0.98, "shells_with_the_same_sign_of_a": "8 of 8", "same_strongest_shell": true, "mean_change_in_the_largest_principal_value_percent": 24}, "PBEsol": {"overlap_of_the_atoms'_spins": 0.94, "shells_with_the_same_sign_of_a": "8 of 8", "same_strongest_shell": true, "mean_change_in_the_largest_principal_value_percent": 31}}, "host_crystal": {"space_group": "P-3m1", "primitive_cell_Å": ["3.9352 0.0000 0.0000", "-1.9676 3.4080 0.0000", "0.0000 0.0000 6.1270"], "supercell_matrix": [[2, 4, 0], [2, -2, 0], [-1, -2, -2]], "nearest_image_Å": 13.6}, "run_times": ["a rough start in PBEsol or PBEsol+U, an HSE06 relaxation, and the couplings in HSE06 and then in the three other methods, in VASP (120 atoms): 12,319 s on 16 vCPUs (AMD EPYC)."]}